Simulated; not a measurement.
{"formula": "La2Cu2O2TeSe", "space_group": "P4mm", "property": "spin–orbit splittings at the band edges", "method": {"name": "r²SCAN with spin–orbit coupling", "program": "dft", "known_error": "In our tests on 11 semiconductors with no atom heavier than tellurium, r²SCAN's split-off energies were typically 5% under the measured ones (in Carrier and Wei, arXiv:cond-mat/0403409), while its gaps are usually too narrow, and its spin splittings have had only one test against measurement (Sakano et al., arXiv:1205.3005)."}, "notes": ["The bands, and so the gap, were made self-consistent with spin–orbit coupling, with no atom moved.", "The remaining notes are on the crystal's structure and ground state.", "r²SCAN binds monovalent Cu in oxides too weakly against divalent Cu and the metal, by about 0.1 eV for each Cu atom in our test against measurement. So it makes Cu₂O unstable against CuO and Cu, though the real one is stable.", "r²SCAN puts Cu's and Ag's filled d levels too high, so such a compound's gap is typically 0.6 to 1.1 eV too narrow, and can close.", "With spin–orbit coupling a gap in r²SCAN is usually too narrow, so it needn't be nearer the real one than the gap without."], "structure": {"cell": {"a": 4.117, "c": 9.111}, "sites": [["La", "1a", 0, 0, 0], ["La", "1b", 0.5, 0.5, 0.2658], ["Cu", "2c", 0.5, 0, 0.6597], ["O", "2c", 0.5, 0, 0.134], ["Te", "1a", 0, 0, 0.4768], ["Se", "1b", 0.5, 0.5, 0.8172]], "relaxed_in": "r²SCAN", "starting_structure": "a calculated one from the Open Quantum Materials Database"}, "values": {"r²SCAN_gap_without_the_coupling_eV": 1.62, "r²SCAN_gap_with_the_coupling_eV": 1.49, "valence_top_at": "Γ", "conduction_bottom_at": "Γ", "valence_spin_splitting_meV": 0, "valence_spin_splitting_coefficient_α_eV_Å": "under 0.05", "conduction_spin_splitting_meV": 0, "conduction_spin_splitting_coefficient_α_eV_Å": "under 0.05"}, "ground_state": {"method": "r²SCAN", "program": "dft", "energy_above_hull_meV_per_atom": 9, "magnetic_order": "none"}, "notes_on_the_results": {"notes": ["Without the coupling, neither edge is a threefold level that lies clear of the other bands, so no split-off energy is given.", "Spins at the valence edge: the band's two branches lie within 1 meV of each other. Near Γ they have no splitting that is linear in k, or one with a coefficient under 0.05 eV Å. The fit gives about 0.045, which is too small to be resolved here.", "Spins at the conduction edge: the band's two branches lie within 1 meV of each other. Near Γ they have no splitting that is linear in k, or one with a coefficient under 0.05 eV Å."]}, "run_times": {"this_property": ["r²SCAN+SOC single point with band energies (8 atoms, 64 k-points, with a search for the band edges over many further k-points): 32 s on 16 vCPUs (AMD EPYC)."]}}